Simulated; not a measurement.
{"property": "core-level binding energies and their shifts (XPS)", "surface": "amorphous Al₂O₃ with 7.2 OH per nm²", "species": "C4F6 (hexafluorobutadiene), adsorbed whole. No atom of it is within bonding distance of the surface. It accepts 1 hydrogen bond.", "structure_from": "r²SCAN+rVV10 in our DFT code relaxed it, after a search with a learned potential. It's the lowest structure found in which the adsorbate stays whole, and its reactions, which may lead lower, weren't searched for. In that functional it lies at -0.88 eV from the clean slab and the free adsorbate.", "series": ["Core levels after adsorption of the fluorocarbons on amorphous Al₂O₃ with 7.2 OH per nm², changing the carbon frame", "Core levels after adsorption of C4F6 on hydroxylated amorphous oxides, changing the oxide"], "slab": "The slab was cut from a glass that the learned potential PET-MAD-S 1.6 quenched from the melt, and that r²SCAN+rVV10 relaxed to zero stress. Its lower part is held, and carries three split water molecules. That potential placed the water, and annealed the slab, and r²SCAN+rVV10 then chose among several forms. Here its cell has 36 Al, 61 O, 14 H, 6 F and 4 C in all, on 1.11 nm², which makes 0.90 of the added species per nm². This is one patch of 1.1 nm² of one glass, whose sites differ from each other and from other patches'. The clean face is metastable, as a rearranged form of a slab of 111 atoms lies about 1.0 eV lower in r²SCAN+rVV10.", "definition": "A binding energy is the energy that takes one electron out of that atom's core shell, with the other electrons relaxed and the nuclei held, as in the main line of an X-ray photoelectron spectrum (XPS). It counts from the clean face's vacuum level, with the substrate's own lines held where they are on the clean face, as spectra are aligned in practice. A measured spectrum counts from the sample's Fermi level, and so lies several eV lower, so it's the distances between the lines here, the substrate's included, that compare with one. A shift is this line less the other, so that a positive one is a higher binding energy. Its initial-state part is the change in the depth of the shell's Kohn–Sham level without a hole, and its final-state part is the rest, which is negative where the hole is better screened. Satellites, multiplets and vibrations are left out.", "method": "Plane-wave PAW DFT in VASP 6.6.1, in r²SCAN, HSE06 and PBEsol, all on that one structure, with a cutoff of 450 eV, real-space projectors, Gaussian smearing of 0.05 eV, the Γ point, and the Coulomb kernel cut off across the vacuum. The PAW files are Al_GW, O, H, F and C. Each energy is the difference of two self-consistent total energies, with and without the hole (ΔSCF). The hole is spherical and has no spin, and the rest of the core is frozen. The runs have no spin. The electron leaves the slab. Our own classical correction turns the thin slab, with a hole in every cell, into a thick solid with one hole. It treats the hole as a charge in a layered dielectric (after Komsa and Pasquarello, Phys. Rev. Lett. 110, 095505, 2013), whose permittivity is the slab's own answer to a field in r²SCAN. With a hole the bands' fillings are held, with few or no empty bands, so VASP's warnings of too few bands and of their order are expected. The energy is minimised until a step gains under 3 meV, or for at most 16 steps (twice, if those still gain over 30), in PBEsol from the ground state's orbitals, and then in each other functional from the last one's. That aims at the state which grows out of the ground state, though where the hole pulls an empty level down, electrons can drift into it. Charges are Bader's, from critic2, and count the hole's own. They're only a rough guide to a shift, since a hole makes its atom's basin swell, and the border between two atoms of one element moves easily. So a species' gain of Bader electrons overstates what the hole draws from the slab, most of all where its atom is bonded to the surface. A bond here is a distance within about 0.4 Å of the sum of two covalent radii.", "scale": "The calculation gives only differences, so each functional is made to match one measured line of each element, which no shift depends on: F 1s at 694.31 eV in HF gas (as given by Beach, 1985); C 1s at 290.84 eV in CH4 gas (as given by Wang and Chong, 2025); Al 2p3/2 at 72.7 eV from the Fermi level in aluminium (as given by Preobrajenski et al., 2021), with HSE06 made to match r²SCAN on AlCl3 gas instead; O 1s at 539.9 eV in H2O gas (as given by Ozaki et al., 2016). ", "known_errors": "Our lab check was on OH, water and small molecules on oxides, half of them on TiO₂. r²SCAN missed 14 measured shifts between two lines of one element in one sample by 0.30 eV on average, or 11% of their mean size (HSE06 by 0.31 eV and PBEsol by 0.29 eV), and by 1.1 at most, and had the right sign in 14 of the 14 of 0.2 eV or more. It missed 4 distances between lines of unlike elements by 0.34 eV on average, or 0.16% (HSE06 by 0.26 eV and PBEsol by 0.53 eV), and by 0.5 at most. That met our own marks. It had no case like this one, with such a species on this sort of substrate, so these values' errors may be larger. The scale of Al is set in a metallic crystal, and carries over to other materials less well. On such scales r²SCAN's binding energies of gases were off from measurements by -0.1 to +0.1 eV for Sn, -1.2 to -0.3 eV for Ti, -1.1 to -0.3 eV for Cr, +0.3 to +0.4 eV for Fe and +0.2 to +0.9 eV for Co (at most 0.3%), and no other element was tested. A distance between such a line and another element's has that error too, and shifts between like compounds should be surer. On the molecules by which we chose the PAW files, r²SCAN's shifts differed on average from those of all-electron PySCF, whose whole core relaxes, by 0.03 eV for F (3%; 8 molecules; 0.01 eV in the final-state part alone), 0.05 eV for C (1%; 10 molecules; 0.03 eV in the final-state part alone), 0.15 eV for Al (6%; 6 molecules; 0.09 eV in the final-state part alone) and 0.03 eV for O (2%; 8 molecules; 0.05 eV in the final-state part alone). In tests on a few insulators and semiconductors, a line moved by 0.03 eV on average and 0.16 at most with the holes twice as far apart, at the same coverage (21 holes, in PBEsol); by 0.03 eV on average and 0.10 at most with a thicker slab (9 holes, in PBEsol); by 0.01 eV on average and 0.08 at most with a finer k-mesh (15 holes, in PBEsol); by 0.03 eV on average and 0.13 at most with a cutoff of 600 eV and exact projectors (9 holes, in r²SCAN). Between our thin slabs of one compound, the distance of the substrate's own lines from each other varies by up to about 0.4 eV (0.7 in SrTiO₃). No shift of a surface species from a free molecule was checked against measurements, and such a one also has the error of the face's vacuum level. The lines are for this coverage, and include the field of the species in the other cells. In three PBEsol tests outside metals, a quarter of the coverage moved a line by 0.14 to 0.37 eV, or 14 to 27% of the species' change to the vacuum level. A line also depends on its structure: bonds 0.02 Å shorter moved one molecule's Hf 4f by 0.22 eV.", "substrate": {"about": "Its own lines are of a hole on one atom near the clean slab's middle, which is only 5 Å under its outermost atoms, moved by their initial-state shifts to the mean of that element's atoms there.", "binding_energy_eV": {"Al 2p3/2": {"r²SCAN": 79.2, "HSE06": 79.16, "PBEsol": 78.93}, "O 1s": {"r²SCAN": 536.03, "HSE06": 535.99, "PBEsol": 536.04}}, "standard_deviation_of_those_atoms'_levels_in_r²SCAN_eV": {"Al": 0.38, "O": 0.44}, "electronic_permittivity_in_the_slab's_middle_in_r²SCAN": 2.8, "change_of_the_vacuum_level_from_the_clean_face's_in_r²SCAN_eV": 0.17}, "lines": [{"line": "F 1s", "atom": "F1", "which_is": "F in C4F6 (which has no bond to the surface), bonded to C", "atoms_like_it_with_itself": 2, "bond_lengths_ang": {"C": [1.35]}, "height_over_the_clean_face's_outermost_heavy_atom_ang": 2.3, "binding_energy_eV": {"r²SCAN": 692.46, "HSE06": 692.52, "PBEsol": 692.4}, "shifts": [{"from": "free C4F6's F bonded to C (the mean of 2 such atoms, at 693.71 eV in r²SCAN)", "eV": {"r²SCAN": -1.26, "HSE06": -1.25, "PBEsol": -1.3}, "initial-state_part_in_r²SCAN_eV": -0.41, "final-state_part_in_r²SCAN_eV": -0.85}], "in_r²SCAN": {"bader_charge_without_and_with_the_hole_e": [-0.64, 0.07], "species'_gain_of_bader_electrons_with_the_hole": 0.06, "range_of_the_like_atoms'_initial-state_shifts_from_this_one_eV": [0.0, 0.47], "correction_for_the_hole's_images_already_included_eV": 3.24}}, {"line": "F 1s", "atom": "F2", "which_is": "F in C4F6 (which has no bond to the surface), bonded to C", "atoms_like_it_with_itself": 4, "bond_lengths_ang": {"C": [1.31]}, "height_over_the_clean_face's_outermost_heavy_atom_ang": -1.1, "binding_energy_eV": {"r²SCAN": 693.5, "HSE06": 693.51, "PBEsol": 693.34}, "shifts": [{"from": "free C4F6's F bonded to C (the mean of 4 such atoms, at 694.78 eV in r²SCAN)", "eV": {"r²SCAN": -1.28, "HSE06": -1.32, "PBEsol": -1.42}, "initial-state_part_in_r²SCAN_eV": -0.19, "final-state_part_in_r²SCAN_eV": -1.09}], "in_r²SCAN": {"bader_charge_without_and_with_the_hole_e": [-0.68, 0.04], "species'_gain_of_bader_electrons_with_the_hole": 0.07, "range_of_the_like_atoms'_initial-state_shifts_from_this_one_eV": [-0.05, 0.09], "correction_for_the_hole's_images_already_included_eV": 2.95}}, {"line": "C 1s", "atom": "C3", "which_is": "C in C4F6 (which has no bond to the surface), bonded to 2 F and C", "atoms_like_it_with_itself": 2, "bond_lengths_ang": {"F": [1.3, 1.31], "C": [1.33]}, "height_over_the_clean_face's_outermost_heavy_atom_ang": 0.2, "binding_energy_eV": {"r²SCAN": 295.17, "HSE06": 295.36, "PBEsol": 294.95}, "shifts": [{"from": "free C4F6's C bonded to 2 F and C", "eV": {"r²SCAN": -0.92, "HSE06": -0.91, "PBEsol": -1.01}, "initial-state_part_in_r²SCAN_eV": -0.14, "final-state_part_in_r²SCAN_eV": -0.78}], "in_r²SCAN": {"bader_charge_without_and_with_the_hole_e": [1.09, 0.31], "species'_gain_of_bader_electrons_with_the_hole": 0.08, "range_of_the_like_atoms'_initial-state_shifts_from_this_one_eV": [0.0, 0.14], "correction_for_the_hole's_images_already_included_eV": 3.07}}, {"line": "C 1s", "atom": "C4", "which_is": "C in C4F6 (which has no bond to the surface), bonded to 2 C and F", "atoms_like_it_with_itself": 2, "bond_lengths_ang": {"C": [1.33, 1.43], "F": [1.35]}, "height_over_the_clean_face's_outermost_heavy_atom_ang": 1.0, "binding_energy_eV": {"r²SCAN": 292.76, "HSE06": 292.91, "PBEsol": 292.63}, "shifts": [{"from": "free C4F6's C bonded to 2 C and F", "eV": {"r²SCAN": -1.41, "HSE06": -1.42, "PBEsol": -1.46}, "initial-state_part_in_r²SCAN_eV": -0.46, "final-state_part_in_r²SCAN_eV": -0.95}], "in_r²SCAN": {"bader_charge_without_and_with_the_hole_e": [0.9, -0.53], "species'_gain_of_bader_electrons_with_the_hole": 0.09, "range_of_the_like_atoms'_initial-state_shifts_from_this_one_eV": [0.0, 0.24], "correction_for_the_hole's_images_already_included_eV": 3.07}}], "agreement_of_the_functionals": {"shifts_whose_sign_they_agree_on": 4, "shifts_whose_sign_they_disagree_on": 0, "their_mean_span": "0.09 eV, or 7% of the shifts' mean size"}, "structure": {"about": "In Å, with z along the outward normal. The atoms with lines are numbered, and the rest of the species and the slab's nearest atoms follow.", "cell_ang": [[10.363, 0.0, 0.0], [-0.074, 10.699, 0.0], [0.0, 0.0, 24.0]], "atoms": ["F1 0.00 0.00 0.00", "F2 -0.88 0.09 -3.42", "C3 -0.88 -0.13 -2.12", "C4 0.04 0.38 -1.30", "F -1.83 -0.94 -1.76", "C 1.06 1.30 -1.70", "F 2.34 0.83 -1.78", "C 0.88 2.60 -1.96", "F 1.85 3.40 -2.33", "F -0.26 3.23 -1.85", "H -6.25 1.06 -2.70", "H -4.12 -1.79 -2.01", "H -2.64 2.59 -1.98", "H 1.31 -1.42 -3.74", "H -1.84 -3.04 -3.56", "O -2.96 1.76 -2.34", "O 3.32 3.99 -4.72", "Al -2.33 0.47 -5.90", "O -5.51 0.83 -3.27", "H -1.50 2.52 -4.95", "O 1.27 -1.47 -4.71", "O -0.08 3.02 -4.81", "O -0.42 0.70 -6.30", "O 0.32 -2.78 -2.92", "O -3.68 0.20 -4.67", "O -1.78 -1.20 -6.09", "O -4.55 -2.03 -2.84", "O -2.42 2.19 -5.29", "O 2.35 1.19 -5.12", "Al 0.77 1.86 -5.79", "H 0.34 -3.51 -2.31", "Al -3.96 1.78 -3.74", "Al 0.19 -3.09 -4.69"]}, "run_times": ["the ground state of a slab in VASP, in PBEsol and then r²SCAN and then HSE06, with its answer to a field (121 atoms): 824 s on 16 vCPUs (AMD EPYC).", "a core hole of a slab in VASP, in PBEsol and then r²SCAN and then HSE06, 4 runs (121 atoms): 555 to 825 s each on 16 vCPUs (AMD EPYC, Intel Xeon)."]}